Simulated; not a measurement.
{"material": "amorphous SiO₂/largely crystalline HfO₂ with an oxide layer of 50% Dy and 50% Mg", "family": "dipole layers between amorphous silica and largely crystalline hafnia", "design": {"dopant": "Mg", "codopant": "Dy", "share": 50}, "added_cations_1e14_per_cm2": {"Dy": 3.63, "Mg": 3.63}, "method": "Learned potentials made this structure. NEP89 quenched the two films, and PET-MAD relaxed them, and then, with every mass set to 25 u, melted the middle of the stack at 5000 K, held it at 3200 K for 4.5 ps, cooled it to 1400 K in 9 ps and then to 100 K, and relaxed it. r²SCAN in our DFT code at 500 eV (PAW, Γ point, dipole correction) then relaxed it for up to 12 steps, towards 0.12 eV/Å. Atoms tagged 0 stayed where the potentials put them, and those tagged 2 moved as one body. The undoped stacks' and crystalline oxides' values were calculated beforehand in our DFT code, with the same PAW files. A threshold shift is the vacuum step of a blank, which is the same stack with a layer of HfO₂, less this stack's. The learned potential is poor for open 4f shells, so it melted Y in place of Dy, and only the DFT relaxation tells the two apart. There Dy is trivalent, with its 4f electrons held in the core, so their levels are left out of the gap.", "check_against_measurements": "This method missed its check: for six elements, differences between mean shifts were 0.32 V off, where 0.25 was allowed and predicting no change gives 0.44. That supports a large change's direction, and not its size. The other quantities are unchecked. Measured with Dy alone, in other stacks: about −0.25 V from a 1 nm cap, of which an unknown share reached the interface (Van Elshocht et al., Journal of Vacuum Science and Technology B 27, 209, 2009).", "limits": "There is no silicon channel, gate metal or fixed charge, and the layer was put at the interface by hand. The potentials have no explicit long-range electrostatics. PET-MAD's energies favour large dipoles more than r²SCAN's do, so it probably exaggerates differences between layers. The slab's free faces can set its gap. The melt's height is fixed by an assumed volume for each oxide, which the added thickness mostly repeats.", "note": "This is one small glass. Its step scatters from glass to glass by 0.6 to 1.2 V, depending on the layer, so only the mean of many is a prediction. A state's shares are as our DFT code divides it among the atoms, and another division would give other shares.", "caution": "Some of these results are doubtful; see the notes after them.", "zero_of_the_shifts": "The blank only adds HfO₂ to HfO₂, which should shift nothing, yet its vacuum step lies 0.26 ± 0.05 V from that of the stack with no layer, for an unknown cause. So the zero of these shifts is unsure by about that much, and those from the blank were mostly more negative than the measured ones.", "threshold_shift_of_all_cells_V": {"mean": -0.388, "standard_error": 0.078, "cells": 128, "mean_from_the_stack_with_no_layer": -0.124}, "r2SCAN": {"vacuum_step_hafnia_less_silica_eV": -1.158, "slab_gap_eV": 4.087, "highest_filled_state_shares": {"O": 0.95, "Si": 0.0, "Hf": 0.02, "Mg": 0.0, "Dy": 0.03}, "lowest_empty_state_shares": {"O": 0.4, "Si": 0.0, "Hf": 0.6, "Mg": 0.0, "Dy": 0.0}, "threshold_shift_V": -0.486, "largest_force_left_eV_per_angstrom": 0.053, "dopants": {"Dy": {"effective_coordination_number": 5.0, "oxygen_bond_angstrom": 2.257, "share_of_its_oxygens_on_Si": 0.35, "share_of_its_oxygens_on_Hf": 0.59}, "Mg": {"effective_coordination_number": 4.49, "oxygen_bond_angstrom": 2.029, "share_of_its_oxygens_on_Si": 0.26, "share_of_its_oxygens_on_Hf": 0.74}}, "Si_O_Si_bridges": 43, "oxygens_on_one_Si": 9, "O_O_bonds": 0}, "structure_from_the_learned_potentials": {"cell_angstrom": [10.5, 10.5, 29.0], "elements": "O O O O O O Si Si Si O O O Si O Si Si Si Si O O O O O Si O O O Si O O Si O O O Si O O O Si O O Si O O O O O Si Si O Si O O O O O Si O O Si O Si O Si Si Si O O Si O O O O Hf Hf O Hf Hf O O Hf O O O Hf O O O O O O O Hf O Hf O O O O O Hf Hf O O O Hf Hf Hf O Hf O Hf O O O Hf O Hf O O O O O Hf O O O O O Hf O O Hf O Hf O O O Hf O O Hf Hf O Mg O Mg O O O O Mg Mg Dy O O Dy Dy O O Dy O", "tags": "110011000000110100011000011101011011011011000001000010111000010101010111122221121222212121222121212221222112111121121212212111122212111111112212111111111111111111", "positions_angstrom": [[5.234, 4.426, 12.821], [2.688, 3.315, 12.776], [2.245, 6.961, 6.234], [9.739, 0.756, 5.447], [9.659, 2.754, 9.524], [7.595, 9.833, 9.87], [4.377, 3.445, 7.015], [8.325, 4.834, 6.795], [2.793, 5.748, 7.162], [3.972, 4.904, 6.383], [1.731, 2.239, 9.085], [9.006, 8.667, 5.775], [4.51, 0.944, 11.934], [3.969, 8.135, 13.65], [6.05, 4.673, 9.023], [8.959, 10.205, 10.744], [5.438, 9.182, 6.851], [8.047, 7.608, 6.572], [8.058, 1.578, 7.218], [0.81, 1.811, 11.486], [3.637, 7.471, 11.021], [2.16, 9.079, 7.984], [0.265, 2.458, 7.024], [9.608, 6.411, 8.806], [4.755, 3.789, 8.575], [7.034, 3.62, 9.879], [5.949, 4.94, 15.689], [1.871, 1.874, 12.751], [3.973, 8.956, 6.176], [8.726, 3.919, 11.691], [6.451, 1.424, 7.096], [8.396, 1.322, 11.08], [3.487, 4.893, 10.817], [10.213, 9.863, 7.654], [9.9, 5.061, 11.482], [0.698, 4.314, 10.802], [1.187, 9.284, 5.577], [5.571, 6.018, 9.758], [5.993, 0.734, 14.78], [9.506, 5.06, 7.908], [9.39, 6.166, 10.386], [4.043, 3.83, 11.961], [5.422, 9.258, 8.494], [1.712, 4.614, 7.634], [3.032, 2.526, 6.901], [6.487, 8.022, 6.445], [5.645, 2.652, 6.383], [3.949, 6.223, 9.996], [9.346, 2.083, 6.358], [3.34, 6.514, 8.474], [2.411, 8.58, 6.448], [6.914, 4.845, 7.642], [5.329, 0.754, 13.302], [8.411, 7.38, 8.181], [10.39, 9.615, 9.995], [9.174, 9.636, 12.242], [0.646, 2.772, 10.212], [0.404, 7.352, 8.578], [8.251, 6.157, 5.858], [1.647, 2.975, 7.656], [6.047, 0.08, 6.292], [2.995, 7.895, 12.444], [5.942, 1.275, 8.628], [8.338, 2.854, 10.488], [10.173, 9.781, 6.033], [6.072, 10.354, 9.499], [8.738, 3.546, 5.874], [5.129, 10.443, 10.819], [0.667, 8.96, 8.598], [9.034, 5.334, 15.887], [1.458, 7.992, 12.522], [2.952, 0.676, 12.374], [0.976, 1.781, 14.063], [2.152, 4.376, 22.021], [9.149, 4.37, 22.027], [0.4, 0.234, 21.729], [0.405, 6.959, 23.122], [7.38, 3.202, 19.407], [5.658, 9.523, 19.852], [7.403, 5.485, 21.742], [0.614, 7.806, 16.01], [7.403, 0.236, 21.736], [5.654, 5.816, 23.553], [0.384, 2.956, 21.538], [3.901, 1.706, 23.122], [0.803, 1.212, 18.57], [2.15, 0.566, 23.539], [2.152, 8.932, 15.655], [5.649, 3.004, 23.506], [0.266, 4.054, 17.665], [2.16, 8.259, 23.485], [3.919, 8.208, 21.533], [0.396, 1.708, 23.121], [0.352, 6.691, 17.749], [3.91, 6.961, 23.121], [8.86, 2.916, 14.265], [9.156, 8.256, 23.499], [8.872, 1.855, 19.06], [2.156, 5.819, 23.545], [2.143, 3.006, 23.488], [5.655, 9.621, 22.017], [0.261, 2.944, 19.327], [9.152, 0.561, 23.547], [3.904, 0.236, 21.727], [5.66, 8.258, 23.497], [7.557, 8.177, 19.317], [3.953, 2.973, 19.363], [5.655, 4.37, 22.03], [9.491, 0.377, 16.223], [4.089, 8.524, 15.725], [2.177, 9.257, 19.932], [6.028, 6.36, 17.018], [5.646, 0.561, 23.544], [5.749, 7.046, 19.062], [2.133, 3.823, 19.775], [7.399, 1.707, 23.129], [3.907, 9.237, 17.82], [9.151, 9.62, 22.02], [3.976, 6.84, 16.967], [9.158, 5.814, 23.551], [3.909, 2.957, 21.54], [6.095, 2.039, 18.272], [3.907, 5.483, 21.737], [9.137, 5.513, 17.87], [7.253, 4.578, 17.954], [6.124, 2.284, 15.224], [7.435, 9.788, 17.883], [9.142, 3.004, 23.504], [7.397, 2.954, 21.544], [2.153, 9.625, 22.013], [9.16, 4.251, 19.844], [0.401, 5.482, 21.736], [3.92, 7.944, 19.404], [9.612, 8.32, 14.848], [0.489, 7.894, 19.442], [9.231, 9.434, 19.856], [2.33, 6.747, 19.345], [5.587, 4.011, 19.997], [5.471, 0.108, 18.116], [3.748, 1.108, 18.779], [0.399, 8.207, 21.536], [7.407, 6.961, 23.128], [9.528, 0.185, 18.108], [7.409, 8.205, 21.538], [5.644, 3.351, 16.772], [0.482, 9.151, 17.825], [2.215, 10.39, 18.316], [7.894, 7.234, 17.462], [9.148, 6.9, 19.598], [7.358, 10.414, 14.689], [10.082, 5.778, 12.903], [7.848, 8.864, 15.857], [10.053, 7.941, 12.927], [6.975, 4.029, 14.079], [6.064, 7.908, 15.764], [5.04, 10.487, 15.937], [10.478, 4.348, 14.764], [2.259, 5.358, 17.537], [3.944, 3.912, 17.625], [1.413, 5.988, 15.53], [9.383, 0.815, 14.137], [4.585, 2.429, 11.291]]}, "structure_after_r2SCAN": {"cell_angstrom": [10.5, 10.5, 29.0], "elements": "O O O O O O Si Si Si O O O Si O Si Si Si Si O O O O O Si O O O Si O O Si O O O Si O O O Si O O Si O O O O O Si Si O Si O O O O O Si O O Si O Si O Si Si Si O O Si O O O O Hf Hf O Hf Hf O O Hf O O O Hf O O O O O O O Hf O Hf O O O O O Hf Hf O O O Hf Hf Hf O Hf O Hf O O O Hf O Hf O O O O O Hf O O O O O Hf O O Hf O Hf O O O Hf O O Hf Hf O Mg O Mg O O O O Mg Mg Dy O O Dy Dy O O Dy O", "tags": "110011000000110100011000011101011011011011000001000010111000010101010111122221121222212121222121212221222112111121121212212111122212111111112212111111111111111111", "positions_angstrom": [[5.479, 4.359, 12.629], [2.852, 3.359, 12.767], [2.245, 6.961, 6.234], [9.739, 0.756, 5.447], [9.69, 2.724, 9.526], [7.625, 9.855, 9.803], [4.377, 3.445, 7.015], [8.325, 4.834, 6.795], [2.793, 5.748, 7.162], [3.972, 4.904, 6.383], [1.731, 2.239, 9.085], [9.006, 8.667, 5.775], [4.555, 1.003, 11.828], [4.122, 8.231, 13.432], [6.05, 4.673, 9.023], [8.975, 10.202, 10.691], [5.438, 9.182, 6.851], [8.047, 7.608, 6.572], [8.058, 1.578, 7.218], [0.871, 1.869, 11.546], [3.646, 7.55, 10.891], [2.16, 9.079, 7.984], [0.265, 2.458, 7.024], [9.608, 6.411, 8.806], [4.755, 3.789, 8.575], [7.048, 3.594, 9.839], [6.076, 5.046, 15.398], [2.011, 1.943, 12.764], [3.973, 8.956, 6.176], [8.734, 3.945, 11.627], [6.451, 1.424, 7.096], [8.434, 1.317, 11.075], [3.544, 4.953, 10.829], [10.213, 9.863, 7.654], [9.936, 5.058, 11.449], [0.724, 4.325, 10.752], [1.187, 9.284, 5.577], [5.605, 6.041, 9.727], [6.206, 0.864, 14.56], [9.506, 5.06, 7.908], [9.404, 6.187, 10.386], [4.181, 3.848, 11.889], [5.422, 9.258, 8.494], [1.712, 4.614, 7.634], [3.032, 2.526, 6.901], [6.487, 8.022, 6.445], [5.645, 2.652, 6.383], [3.986, 6.252, 9.966], [9.346, 2.083, 6.358], [3.34, 6.514, 8.474], [2.411, 8.58, 6.448], [6.914, 4.845, 7.642], [5.453, 0.934, 13.14], [8.411, 7.38, 8.181], [10.434, 9.644, 9.973], [9.206, 9.6, 12.158], [0.672, 2.768, 10.224], [0.404, 7.352, 8.578], [8.251, 6.157, 5.858], [1.647, 2.975, 7.656], [6.047, 0.08, 6.292], [3.052, 7.974, 12.323], [5.942, 1.275, 8.628], [8.351, 2.845, 10.459], [10.173, 9.781, 6.033], [6.087, 10.353, 9.476], [8.738, 3.546, 5.874], [5.145, 10.424, 10.783], [0.667, 8.96, 8.598], [9.053, 5.232, 15.589], [1.52, 8.041, 12.471], [3.026, 0.712, 12.346], [1.159, 1.882, 14.1], [2.334, 4.408, 21.683], [9.331, 4.402, 21.689], [0.582, 0.266, 21.391], [0.587, 6.991, 22.784], [7.552, 3.264, 19.085], [5.827, 9.568, 19.544], [7.585, 5.517, 21.404], [0.812, 7.872, 15.73], [7.585, 0.268, 21.398], [5.836, 5.848, 23.215], [0.566, 2.988, 21.2], [4.083, 1.738, 22.784], [0.974, 1.257, 18.235], [2.332, 0.598, 23.201], [2.334, 9.031, 15.395], [5.83, 3.036, 23.168], [0.448, 4.07, 17.24], [2.342, 8.291, 23.147], [4.101, 8.24, 21.196], [0.578, 1.74, 22.783], [0.497, 6.709, 17.44], [4.092, 6.994, 22.783], [9.089, 2.896, 14.039], [9.337, 8.289, 23.161], [9.051, 1.934, 18.682], [2.338, 5.852, 23.207], [2.325, 3.038, 23.15], [5.837, 9.653, 21.679], [0.443, 2.998, 18.953], [9.333, 0.593, 23.209], [4.086, 0.268, 21.389], [5.842, 8.29, 23.159], [7.724, 8.221, 19.006], [4.134, 3.026, 19.034], [5.836, 4.402, 21.692], [9.632, 0.282, 15.927], [4.272, 8.641, 15.479], [2.356, 9.305, 19.596], [6.185, 6.446, 16.716], [5.828, 0.593, 23.207], [5.927, 7.105, 18.761], [2.299, 3.882, 19.414], [7.581, 1.74, 22.791], [4.093, 9.318, 17.526], [9.332, 9.652, 21.682], [4.134, 6.931, 16.696], [9.34, 5.846, 23.213], [4.091, 2.989, 21.202], [6.247, 2.108, 17.996], [4.089, 5.515, 21.399], [9.277, 5.56, 17.548], [7.38, 4.65, 17.663], [6.436, 2.393, 15.009], [7.601, 9.844, 17.602], [9.324, 3.036, 23.167], [7.579, 2.986, 21.206], [2.335, 9.657, 21.676], [9.355, 4.31, 19.476], [0.583, 5.514, 21.398], [4.09, 7.999, 19.082], [9.741, 8.282, 14.654], [0.659, 7.923, 19.123], [9.414, 9.48, 19.534], [2.498, 6.801, 19.022], [5.761, 4.073, 19.673], [5.648, 0.182, 17.83], [3.912, 1.163, 18.488], [0.581, 8.239, 21.198], [7.589, 6.993, 22.79], [9.7, 0.22, 17.818], [7.591, 8.238, 21.201], [5.826, 3.456, 16.487], [0.658, 9.176, 17.522], [2.392, 10.447, 17.981], [8.077, 7.277, 17.151], [9.306, 6.948, 19.299], [7.525, 10.492, 14.4], [10.146, 5.75, 12.862], [8.037, 8.965, 15.603], [10.098, 7.886, 12.769], [7.309, 4.156, 13.894], [6.231, 8.027, 15.507], [5.231, 10.62, 15.696], [10.698, 4.242, 14.722], [2.454, 5.426, 17.23], [4.112, 3.968, 17.305], [1.58, 6.042, 15.255], [9.559, 0.832, 13.878], [4.555, 2.448, 11.108]]}, "notes_on_the_results": {"known_limit": "Where our DFT code holds a lanthanide's 4f shell in the core, it uses pslibrary's PAW files with an added f projector. That projector was set by agreement with VASP, so a repeat in VASP isn't wholly independent. "}, "run_times": ["melt and quench of 2 cells with the learned potential PET-MAD, 64 runs (162 atoms): 2,444 to 7,464 s each on 4 vCPUs (AMD EPYC, Intel Xeon).", "r²SCAN relaxation in our DFT code, 128 runs (162 atoms): 111 to 1,557 s each on 16 vCPUs (AMD EPYC, Intel Xeon).", "HSE06 single point in our DFT code, 4 runs (162 atoms): 434 to 1,188 s each on 16 vCPUs (AMD EPYC, Intel Xeon)."]}